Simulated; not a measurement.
{"formula": "CaCr2S4", "space_group": "Imma", "property": "magnetic ordering temperature, exchange couplings and magnons", "method": {"name": "r²SCAN fit to collinear orders' energies, with a classical Monte Carlo", "program": "The DFT code and UppASD 6.0.2", "known_error": "On insulators in our tests, it came within a quarter of the measured ordering temperature for 8 of 17, and was mostly too high."}, "notes": ["The couplings are from the energies of collinear orders, with the relaxed crystal held. 25 runs were made, in cells of up to 28 atoms. The k-meshes have 24 to 45 points.", "The Curie–Weiss temperature is much rougher than an ordering temperature, and can have the wrong sign where couplings compete.", "A coupling's neighbours are the number of such pairs that an atom of its first site has, on average.", "With the same couplings, quantum spins S would have mean-field and Curie–Weiss temperatures (S + 1)/S times as large as these classical ones.", "For Cr, Mn, Fe and Ni, r²SCAN's couplings are about 1.2 to 2.2 times too strong (judging by Alaei et al., arXiv:2504.15764). Classical spins order too low, which partly hides that in the temperature.", "An element's sites are numbered as they come in the structure.", "The remaining notes are on the crystal's structure and ground state.", "r²SCAN can choose the wrong magnetic order, or give one to a crystal that really has none."], "caution": "The crystal's structure or ground state is in some doubt; see the notes after the results.", "structure": {"cell": {"a": 7.258, "b": 7.403, "c": 10.183}, "sites": [["Ca", "4a", 0, 0, 0], ["Cr", "4b", 0, 0, 0.5], ["Cr", "4c", 0.25, 0.25, 0.25], ["S", "8h", 0, 0.0277, 0.2642], ["S", "8i", 0.2209, 0.25, 0.4905]], "relaxed_in": "r²SCAN", "starting_structure": "a calculated one from the Alexandria database"}, "values": {"curie_temperature_K": 134, "mean_field_temperature_K": 249, "curie_weiss_temperature_K": 249, "model_keeps_the_order": true, "magnon_bandwidth_meV": 69, "spin_wave_stiffness_meV_Å2": 48, "exchange_stiffness_pJ_per_m": 0.84, "mean_spins_with_what_they_induce_μB": {"Cr1": 3.0, "Cr2": 3.0}, "chief_couplings": [{"pair": "Cr2–Cr2", "distance_Å": 3.63, "neighbours": 2, "J_meV": 13.3}, {"pair": "Cr2–Cr2", "distance_Å": 7.26, "neighbours": 4, "J_meV": -1.9}, {"pair": "Cr2–Cr2", "distance_Å": 7.26, "neighbours": 2, "J_meV": -1.7}, {"pair": "Cr1–Cr2", "distance_Å": 3.63, "neighbours": 4, "J_meV": 12.4}, {"pair": "Cr1–Cr2", "distance_Å": 6.29, "neighbours": 4, "J_meV": 0.21}, {"pair": "Cr1–Cr1", "distance_Å": 3.7, "neighbours": 2, "J_meV": 11.9}, {"pair": "Cr1–Cr1", "distance_Å": 7.27, "neighbours": 4, "J_meV": -1.8}, {"pair": "Cr1–Cr1", "distance_Å": 7.4, "neighbours": 2, "J_meV": -1.9}]}, "ground_state": {"method": "r²SCAN", "program": "dft", "energy_above_hull_meV_per_atom": 51, "magnetic_order": "ferromagnetic"}, "notes_on_the_results": {"notes": ["They are fitted to E = −Σ J e·e over pairs of unit vectors, so a positive J favours parallel spins. There are 15 couplings, out to 7.4 Å, which take in those of longer bonds. Of the couplings, 7 are too small to tell from none, and taken as none. The fit misses the energies by 0.29 meV per spin, where those energies span 51 meV per spin.", "All of one atom's couplings add up to: Cr1 +62.9, Cr2 +65.8 meV.", "In the model this order is stable against every small turn, so no spiral, canting or other order lies lower.", "The magnons are from linear spin-wave theory without anisotropy. Their stiffness is the geometric mean of three principal values that run from 43 to 58 meV Å².", "The remaining notes are on the crystal's structure and ground state.", "The gap depends on the magnetic order: on the k-points of the final runs in r²SCAN, an order with opposed spins at +12.1 meV per Cr has a gap about 0.4 eV wider than the given order's.", "Without a U, the gap in r²SCAN of a compound with moments on an open d shell can be several times too narrow."]}, "run_times": {"this_property": ["r²SCAN single point, 16 runs (spin-polarised): from 8 s (14 atoms, 45 k-points) to 28 s (28 atoms, 24 k-points) on 16 vCPUs (AMD EPYC), summing to 3.6 min.", "r²SCAN single point, 9 runs (spin-polarised): from 12 s (14 atoms, 45 k-points) to 39 s (28 atoms, 24 k-points) on 4 vCPUs (AMD EPYC), summing to 3.6 min.", "UppASD, classical Heisenberg Monte Carlo temperature scan with the model's ground state and spin waves (4 spins and 32 couplings per cell, supercells of some thousands of spins): 17 s on 16 vCPUs (Intel Xeon).", "Together these used 76 vCPU-minutes."]}}